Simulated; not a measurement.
{"formula": "CrGeMoO6", "space_group": "P4_2nm", "property": "dielectric response", "method": {"name": "r²SCAN+U (U = 1 eV on Cr and 2.7 eV on Mo) finite displacements for the vibrations and the Born charges, by forces and Berry phases, and HSE06 perturbation theory for the electronic permittivity, at 0 K, in its magnetic order", "program": "dft", "known_error": "In our tests of this method on magnetic insulators in which HSE06 gave a value, most of them with a U, the electronic permittivity was typically 5% from the measured one (12 crystals, whose mean errors reached 10%), and the static one typically 7% (15, many measured at room temperature, whose mean errors reached 21%), but no tested crystal had a moment on a 4d or 5d metal."}, "notes": ["Perturbation theory here doesn't take r²SCAN with spin, so the electronic permittivity is HSE06's, on the same structure.", "The indices and the reflectance, at normal incidence, hold well below the gap and above the vibrations, and the polarisability is by Clausius and Mossotti's relation. A single permittivity is a mean over directions, and the single index and the reflectance follow from the mean electronic permittivity. The principal indices are listed lowest first, and the birefringence is their spread.", "Tensors have x along a and y in the plane of a and b, and a Born tensor is that of the atom at its site's listed position, with a row for each direction of the field. An element's sites are numbered in the structure's order.", "The listed frequencies are harmonic, at Γ and transverse, with each degenerate set given once. Stability away from Γ wasn't calculated.", "The static permittivity is for a cell that keeps its shape, so it leaves out any part from a piezoelectric strain.", "The remaining notes are on the crystal's structure and ground state.", "The gap in r²SCAN+U may be too narrow, but a U on Mo or W can also open a gap in a crystal that is really a metal.", "r²SCAN+U can choose the wrong magnetic order, or give one to a crystal that really has none."], "caution": "Some of these results are doubtful; see the notes after them.", "values": {"static_permittivity": 19.4, "electronic_permittivity": 5.72, "ionic_permittivity": 13.7, "refractive_index": 2.39, "principal_refractive_indices": [2.336, 2.336, 2.498], "birefringence": 0.161, "reflectance_below_the_gap": 0.168, "electronic_polarisability_Å3_per_formula_unit": 13.3, "static_permittivity_tensor": [[20.6, 0, 0], [0, 20.6, 0], [0, 0, 17.0]], "electronic_permittivity_tensor": [[5.46, 0, 0], [0, 5.46, 0], [0, 0, 6.24]], "born_charges_e": [{"site": "Cr", "mean": 3.38, "tensor": [[3.17, -0.49, 0], [-0.49, 3.17, 0], [0, 0, 3.79]]}, {"site": "Ge", "mean": 4.84, "tensor": [[4.75, -0.56, 0], [-0.56, 4.75, 0], [0, 0, 5.03]]}, {"site": "Mo", "mean": 6.81, "tensor": [[6.58, -1.56, 0], [-1.56, 6.58, 0], [0, 0, 7.26]]}, {"site": "O1", "mean": -2.34, "tensor": [[-2.13, -0.86, 0.63], [-0.86, -2.13, 0.63], [0.35, 0.35, -2.75]]}, {"site": "O2", "mean": -2.7, "tensor": [[-2.98, -1.72, 0.16], [-1.72, -2.98, 0.16], [0, 0, -2.15]]}, {"site": "O3", "mean": -2.48, "tensor": [[-2.15, -0.92, -0.35], [-0.92, -2.15, -0.35], [-0.55, -0.55, -3.14]]}], "infrared_active_frequencies_cm-1": [129, 188, 274, 280, 313, 341, 341, 350, 352, 366, 449, 482, 503, 528, 536, 543, 596, 604, 649, 653, 737, 786], "permittivity_that_each_adds": [0.76, 0.12, 3.23, 1.29, 0.14, 1.01, 0.06, 0.28, 0.64, 0.68, 2.94, 0.02, 0.31, 0.13, 0.21, 0.67, 0.07, 0.76, 0.0, 0.32, 0.01, 0.0], "other_optical_frequencies_cm-1": [161, 200, 246, 289, 291, 319, 386, 420, 452, 529, 567, 685, 689, 734, 815], "highest_polar_longitudinal_frequency_cm-1": 807}, "structure": {"cell": {"a": 4.508, "c": 8.976}, "sites": [["Cr", "2a", 0, 0, 0], ["Ge", "2a", 0, 0, 0.335], ["Mo", "2a", 0, 0, 0.668], ["O", "4c", 0.1919, 0.1919, 0.4967], ["O", "4c", 0.1952, 0.1952, 0.1745], ["O", "4c", 0.2041, 0.2041, 0.8355]], "relaxed_in": "r²SCAN+U (U = 1 eV on Cr and 2.7 eV on Mo)", "starting_structure": "a calculated one from the Alexandria database"}, "ground_state": {"method": "r²SCAN+U", "program": "dft", "energy_above_hull_meV_per_atom": 3, "magnetic_order": "antiferromagnetic"}, "notes_on_the_results": {"notes": ["Of the 13.7 that the ions add to the mean permittivity, 3.23 comes from the vibration at 274 cm⁻¹ (kinetic energy 47% O and 46% Ge), 2.94 from that at 449 cm⁻¹ (67% O and 22% Cr) and 1.29 from that at 280 cm⁻¹ (64% Mo, 16% O and 12% Cr). The lowest vibration that adds 0.1 or more is at 129 cm⁻¹ (53% Mo and 40% Ge), and adds 0.76. The polar vibrations' mean frequency, weighted by what each adds and taken over inverse squares, is 298 cm⁻¹.", "The lowest optical vibration's kinetic energy is 53% Mo and 40% Ge, and the highest one's 99% O.", "Where the gap without exact exchange is narrow or closed, as it is here, HSE06's electronic permittivity can be far off.", "For comparison, the crystal was relaxed again and calculated wholly in PBEsol, with a U of 2.8 eV on Cr and 4.38 eV on Mo. Its volume there is the same. Its gap on the k-mesh is then 1.31 eV. That gives a mean electronic permittivity of 6.95 and a static one of 19.9, with the lowest vibration at 128 cm⁻¹. That relaxation, and any run in PBEsol with phonons or Berry phases, count in this record's times, but not in its values."]}, "run_times": {"this_property": ["r²SCAN+U finite-difference Γ-point phonons with their ground state (18 atoms, 128 k-points, spin-polarised): 11 min on 16 vCPUs (Intel Xeon).", "r²SCAN+U single point with Berry-phase polarisation, 22 runs (18 atoms, 320 k-points, spin-polarised): 11 to 59 s each on 16 vCPUs, summing to 12 min.", "HSE06 single point (18 atoms, 75 k-points, spin-polarised): 2.8 min on 16 vCPUs (AMD EPYC).", "HSE06 DFPT permittivity and Born charges with their ground state (18 atoms, 75 k-points, further k-points of its own for the field's response, spin-polarised): 8.7 min on 32 vCPUs (Intel Xeon).", "PBEsol+U single point, 5 runs (18 atoms, spin-polarised): from 12 s (36 k-points, light settings) to 40 s (192 k-points) on 4 vCPUs (Intel Xeon), summing to 96 s.", "PBEsol+U search for the lowest filling of the orbitals, 2 runs (18 atoms, 18 k-points, spin-polarised, light settings): 11 s to 1.7 min each on 4 vCPUs (Intel Xeon).", "PBEsol+U relaxation (18 atoms, 75 k-points, spin-polarised, 5 steps): 11 s on 16 vCPUs (AMD EPYC).", "PBEsol+U single point with band energies (18 atoms, 192 k-points, bands at 86 k-points, spin-polarised): 27 s on 16 vCPUs (AMD EPYC).", "PBEsol+U single point with band energies (18 atoms, 192 k-points, bands at 13 k-points, spin-polarised): 44 s on 4 vCPUs (Intel Xeon).", "PBEsol+U DFPT Γ-point phonons, permittivity and Born charges with their ground state (18 atoms, 128 k-points, further k-points of its own for the field's response, spin-polarised): 94 s on 16 vCPUs (AMD EPYC).", "Together these used 12 vCPU-hours."]}}